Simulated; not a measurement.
{"material": "I4₁/amd Mo₂N(100) on P6₃/mmc Ru(10-10)", "family": "joints between two conductors", "design": {"substrate": "Ru", "film": "Mo2N", "fit": 1}, "method": "One abrupt interface between two stoichiometric slabs in vacuum, at 0 K, with the film strained to the substrate. Indices are on the axes of each space group's standard setting. Each crystal was relaxed beforehand in r²SCAN+rVV10 in VASP. The learned potential PET-MAD ranked its faces and endings, and with D3 chose the arrangement, and but for magnetic metals and some other magnets set the film's thinning and inner displacements and each slab's far face, which DFT holds as they are. r²SCAN+rVV10 in our DFT code (PAW, 480 eV, dipole correction) relaxed up to 6 Å on each side of the interface, and the same atoms of each slab alone, for up to three pairs of endings. The values are those of the pair with the highest work of separation less the cost of its two cuts, which is the potential's less what the bare slabs gain in DFT.", "check_against_measurements": {"summary": "The works were compared with published values for 30 pairs. The 6 pairs of solid elements, whose values rest on estimated surface energies, were 0.27 J/m² off (root mean square), but the 24 of a metal on a carbide, nitride or boride, mostly measured as liquid drops and then raised by 28% (the median by which the solid metals' calculated surface energies exceed their liquids' measured surface tensions), were 1.3 J/m² too high on average, and their differences hardly beat predicting none (1.15 against 1.26 J/m²). The work functions of 41 faces, nearly all of elements, were 0.31 eV off, and 0.11 eV too low on average. Works between other compounds, and the distance, are unchecked. About a fifth of the library was added after this comparison: most of its magnets, ordered alloys and semimetals, every crystal of over 24 atoms, and those with Pr, Nd or a noble gas.", "properties": {"work of separation": {"bar": "missed, with an error in a change of 1.18 J/m², against a bar of 0.45 and 1.44 for predicting no change", "least_change_taken_as_resolved": "1.45 J/m²"}, "contact potential": {"bar": "missed, with an error in a change of 0.41 eV, against a bar of 0.30 and 0.82 for predicting no change", "least_change_taken_as_resolved": "0.45 eV"}}}, "warnings": ["Nothing tests how far the two crystals would react in time, or whether this interface could be grown. Other faces, endings or oxygen contents can give very different values."], "substrate": {"formula": "Ru", "space_group": "P6_3/mmc", "lattice_lengths_A": [2.699, 2.699, 4.267], "face": "(10-10)", "cells_in_the_ending": 1, "outer_planes_before_relaxing": "Ru, Ru at 0.8 Å, Ru at 2.3 Å", "bare_work_function_eV": 4.83}, "film": {"formula": "Mo2N", "space_group": "I4_1/amd", "lattice_lengths_A": [4.255, 4.255, 7.913], "face": "(100)", "cells_in_the_ending": 1, "outer_planes_before_relaxing": "Mo₄N₂, Mo₄N₂ at 2.1 Å", "on_the_relaxed_bare_face": "each element's outermost atom lies at a depth of 0.0 Å for N and 0.2 Å for Mo", "note": "The lattice lengths are the unstrained crystal's, and the bare levels the strained film's.", "bare_work_function_eV": 3.97}, "fit": "1 cell of Mo₂N(100) on 3 of Ru(10-10), with [010] along [0001], in 34.6 Å² and 66 atoms; the film is strained by +2.3% and +0.3% in the plane and −0.9% along its normal", "values": {"work_of_separation_J_per_m2": 4.47, "shortest_distance_across_A": 2.09, "contact_potential_eV": -0.86}, "standard_errors": {}, "definitions": {"work_of_separation_J_per_m2": "The energy to part the interface into two relaxed slabs, with the film still strained.", "shortest_distance_across_A": "The shortest distance between an atom of the substrate and one of the film.", "contact_potential_eV": "The film's work function less the substrate's, on the bare faces that join."}, "search": ["the learned potential PET-MAD, with D3's dispersion, relaxed 32 placings, and has a work of separation of 4.42 J/m² for this one", "Ru ends, before relaxing and in one cell of its face, in Ru, Ru at 0.8 Å, Ru at 2.3 Å", "Mo₂N ends, before relaxing and in one cell of its face, in Mo₄N₂, Mo₄N₂ at 2.1 Å"], "other_endings": [], "bonding": "shortest distance across 2.09 Å (N–Ru, the film's atom first); contacts within 1.17 times their covalent radii and 0.7 Å of both atoms' shortest: N–Ru 2.9 per nm² at 2.09 Å, Mo–Ru 26.0 per nm² at 2.38–3.33 Å", "structure": {"cell_A": [[0.0, 4.267, 0.0], [-8.097, 0.0, 0.0], [0.0, 0.0, 35.84]], "symbols": "Ru Ru Ru Ru Ru Ru Ru Ru Ru Ru Ru Ru Ru Ru Ru Ru Ru Ru Ru Ru Ru Ru Ru Ru Ru Ru Ru Ru Ru Ru Mo Mo Mo Mo N N Mo Mo Mo Mo N N Mo Mo Mo Mo N N Mo Mo Mo Mo N N Mo Mo Mo Mo N N Mo Mo Mo Mo N N", "substrate_atoms": 30, "positions_from_the_learned_potential_A": [[-2.7, 3.2, 6.59], [-4.05, 1.06, 7.25], [-4.05, 3.2, 8.77], [-5.4, 1.06, 9.54], [-2.7, 3.2, 11.13], [-4.04, 1.07, 11.86], [-4.05, 3.2, 13.41], [-5.44, 1.06, 14.13], [-2.68, 3.2, 15.71], [-4.03, 1.05, 16.28], [-8.1, 3.2, 6.59], [-1.35, 1.06, 7.25], [-1.35, 3.2, 8.77], [-2.7, 1.06, 9.54], [-0.0, 3.2, 11.13], [-1.33, 1.07, 11.89], [-1.32, 3.2, 13.5], [-2.67, 1.07, 14.13], [-0.0, 3.2, 16.04], [-1.48, 1.08, 16.6], [-5.4, 3.2, 6.59], [-6.75, 1.06, 7.25], [-6.75, 3.2, 8.77], [-0.0, 1.06, 9.54], [-5.4, 3.2, 11.13], [-6.77, 1.07, 11.89], [-6.78, 3.2, 13.46], [-0.0, 1.07, 14.36], [-5.38, 3.19, 15.67], [-6.59, 1.03, 16.56], [-1.83, 1.21, 28.98], [-8.05, 3.34, 28.98], [-4.08, 3.34, 28.9], [-5.8, 1.2, 28.9], [-2.07, 3.34, 29.25], [-7.82, 1.2, 29.25], [-6.17, 3.34, 26.96], [-3.72, 1.2, 26.96], [-8.04, 1.21, 27.03], [-1.85, 3.33, 27.04], [-5.89, 1.21, 26.92], [-4.0, 3.34, 26.92], [-1.87, 1.21, 24.88], [-8.02, 3.34, 24.88], [-4.11, 3.35, 24.84], [-5.78, 1.2, 24.84], [-2.01, 3.35, 24.89], [-7.88, 1.2, 24.89], [-5.9, 3.36, 22.72], [-3.96, 1.18, 22.73], [-0.07, 1.21, 22.76], [-1.73, 3.34, 22.74], [-6.07, 1.23, 22.75], [-3.81, 3.31, 22.79], [-2.03, 1.19, 20.7], [-7.84, 3.36, 20.57], [-4.01, 3.37, 20.66], [-5.86, 1.16, 20.65], [-1.86, 3.32, 20.58], [-7.99, 1.24, 20.68], [-5.86, 3.39, 18.45], [-3.87, 1.19, 18.7], [-0.0, 1.26, 18.63], [-1.69, 3.32, 18.39], [-5.99, 1.31, 18.55], [-3.77, 3.3, 18.65]], "relaxed_positions_A": [[-2.7, 3.2, 6.59], [-4.05, 1.06, 7.25], [-4.05, 3.2, 8.77], [-5.4, 1.06, 9.54], [-2.7, 3.2, 11.13], [-4.05, 1.06, 11.87], [-4.05, 3.2, 13.42], [-5.43, 1.07, 14.15], [-2.67, 3.21, 15.73], [-4.05, 1.05, 16.34], [-8.1, 3.2, 6.59], [-1.35, 1.06, 7.25], [-1.35, 3.2, 8.77], [-2.7, 1.06, 9.54], [-0.0, 3.2, 11.13], [-1.34, 1.07, 11.91], [-1.33, 3.2, 13.5], [-2.69, 1.07, 14.16], [-0.0, 3.2, 15.95], [-1.47, 1.07, 16.59], [-5.4, 3.2, 6.59], [-6.75, 1.06, 7.25], [-6.75, 3.2, 8.77], [-0.0, 1.06, 9.54], [-5.4, 3.2, 11.13], [-6.76, 1.07, 11.91], [-6.77, 3.2, 13.48], [-0.01, 1.07, 14.32], [-5.37, 3.2, 15.72], [-6.61, 1.07, 16.57], [-1.86, 1.17, 29.02], [-8.07, 3.31, 29.02], [-4.11, 3.31, 28.94], [-5.83, 1.17, 28.94], [-2.09, 3.3, 29.29], [-7.84, 1.17, 29.28], [-6.2, 3.3, 26.99], [-3.74, 1.17, 26.99], [-8.07, 1.17, 27.07], [-1.87, 3.3, 27.07], [-5.92, 1.17, 26.96], [-4.03, 3.3, 26.96], [-1.89, 1.18, 24.91], [-8.05, 3.3, 24.91], [-4.14, 3.31, 24.87], [-5.8, 1.16, 24.87], [-2.04, 3.31, 24.92], [-7.91, 1.16, 24.92], [-6.04, 3.31, 22.79], [-3.88, 1.17, 22.8], [-0.0, 1.19, 22.81], [-1.82, 3.3, 22.79], [-6.01, 1.17, 22.79], [-3.92, 3.31, 22.82], [-2.0, 1.17, 20.74], [-7.96, 3.3, 20.63], [-4.11, 3.3, 20.69], [-5.88, 1.16, 20.69], [-1.97, 3.31, 20.63], [-7.96, 1.17, 20.68], [-5.91, 3.3, 18.45], [-3.88, 1.18, 18.71], [-0.03, 1.21, 18.63], [-1.74, 3.29, 18.41], [-6.02, 1.16, 18.58], [-3.81, 3.29, 18.7]], "largest_force_eV_per_A": 0.072}, "run_times": ["structure search with the learned potential PET-MAD and D3 (66 atoms): 150 s on 16 vCPUs (AMD EPYC).", "r²SCAN+rVV10 relaxation of a slab in our DFT code, 3 runs (30 to 66 atoms): 25 to 189 s each on 16 vCPUs (AMD EPYC).", "r²SCAN+rVV10 single point of a slab in our DFT code, 3 runs (30 to 66 atoms): 15 to 127 s each on 16 vCPUs (AMD EPYC)."]}